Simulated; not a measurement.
{"formula": "CaBiSbO6", "space_group": "P-31c", "property": "elastic stiffness", "method": {"name": "r²SCAN, from the stresses under strains of about 1% with the atoms relaxed, at 0 K", "program": "dft", "known_error": "In our tests of r²SCAN on semiconductors and insulators without moments, the bulk modulus was typically 6% from the measured one (167 crystals), and the shear modulus 4%, mostly too high (57)."}, "notes": ["The constants are the independent ones, in Voigt's notation, with x along a and y in the plane of a and b.", "The first three moduli are a polycrystal's, as Hill's means of Reuss's and Voigt's bounds, and they give the sound speeds and the Debye temperature. The hydrostatic bulk modulus is a single crystal's, in the limit of zero pressure. The minimum conductivity is Cahill's estimate of what vibrations alone would carry in the same solid fully disordered, at high temperature, and isn't the crystal's.", "An elastically stable crystal can still have unstable vibrations.", "The values leave out spin–orbit coupling.", "The remaining notes are on the crystal's structure and ground state.", "The gap in r²SCAN is typically 20 to 30% too narrow, by our tests."], "values": {"bulk_modulus_GPa": 99.6, "shear_modulus_GPa": 50.0, "young_modulus_GPa": 128, "poisson_ratio": 0.29, "elastically_stable": true, "elastic_constants_GPa": {"C11": 229, "C12": 112, "C13": 54.9, "C33": 101, "C44": 44.8, "C15": 8.8}, "density_g_per_cm3": 6.13, "hydrostatic_bulk_modulus_GPa": 87.8, "bulk_modulus_bounds_GPa": [87.8, 111], "shear_modulus_bounds_GPa": [47.8, 52.1], "universal_anisotropy_index": 0.72, "bulk_over_shear_modulus": 1.99, "young_moduli_along_x_y_z_GPa": [162, 162, 83.3], "linear_compressibilities_along_x_y_z_per_TPa": [1.62, 1.62, 8.14], "longitudinal_sound_speed_km_per_s": 5.21, "transverse_sound_speed_km_per_s": 2.85, "mean_sound_speed_km_per_s": 3.18, "debye_temperature_K": 393, "minimum_lattice_thermal_conductivity_W_per_m_K": 1.0}, "structure": {"cell": {"a": 5.399, "c": 10.014}, "sites": [["Ca", "2b", 0, 0, 0], ["Bi", "2c", "1/3", "2/3", 0.25], ["Sb", "2d", "2/3", "1/3", 0.25], ["O", "12i", 0.0154, 0.3719, 0.6386]], "relaxed_in": "r²SCAN", "starting_structure": "a calculated one from the Alexandria database"}, "ground_state": {"method": "r²SCAN", "program": "dft", "energy_above_hull_meV_per_atom": 40, "magnetic_order": "none"}, "run_times": {"this_property": ["r²SCAN relaxation in a fixed cell for the elastic constants, 5 runs (18 atoms, 75 k-points): from 7 s (1 step) to 16 s (5 steps) on 16 vCPUs (AMD EPYC), summing to 60 s."]}}